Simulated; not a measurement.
{"guest": "N", "face": "Al(111)", "about": "N in place of Al, from the face inwards. That bears on whether it gathers at the face of a growing film of Al, or is buried in it.", "method": "Plane-wave PAW DFT in VASP 6.6.1, with its usual datasets at 450 eV. rev-vdW-DF2 made the structures, from the proposals of the learned potential PET-MAD. RPBE, BEEF-vdW and r²SCAN+rVV10 are single points on those, with all lengths scaled to each one's own lattice. The face is an ideal one, in a small cell with no other defect, and energies are electronic unless they say otherwise. The slab is Al42, 11.7 Å thick with its lowest 14 atoms held, in a cell of 0.49 nm² by 25.2 Å. Its k-mesh is 3×3 for structures and 7×7 for energies, which are extrapolated from a Gaussian smearing of 0.2 eV, and have a dipole correction. The slab's runs have no spin, and each state was tested for a magnet from one start in rev-vdW-DF2. Against rev-vdW-DF2's, lengths are +0.6% in RPBE, -0.4% in BEEF-vdW, -1.3% in r²SCAN+rVV10. The guest is counted from NH3 less 3/2 H2, in the gas, and the atom that it replaces from solid Al.", "search": "One Al atom was replaced in each of 3 of its planes. At each site, PET-MAD relaxed 32 starts up to 1.5 Å off the site, and DFT the lowest one or two that stayed within 2.4 Å of it and left the other atoms on theirs. Any structure in which whole planes of the film had slid was set aside, even if lower, since these values are for the unfaulted film. The guest may be lower between the atoms, on top of the face, or where a neighbour has filled the site, none of which is sought here, and nor is any barrier.", "known_errors": ["Our check against measurements, mostly quoted ones, had only lone atoms in pure metals, with no halogen and only two on a lattice site. It added the interstitials' zero-point energies. For the deepest H's energy against the enthalpy of solution in the bulk, in 14 cases (H), rev-vdW-DF2 was off by a mean 0.11 eV (24% of their mean size), and by 21% in the changes between them, which met our mark. The first figure is 42% in RPBE, 52% in BEEF-vdW and 23% in r²SCAN+rVV10. For the face's state against the deepest, beside the enthalpy of segregation, in 15 cases (C, S, Si and H), rev-vdW-DF2 was off by a mean 0.29 eV (23% of their mean size), and by 56% in the changes between them, which missed our mark. The first figure is 25% in RPBE, 25% in BEEF-vdW and 30% in r²SCAN+rVV10. Those on a lattice site were off by 0.70 eV (50%) and 0.75 eV (79%), against measurements that we had marked beforehand as weak.", "In random samples, the differences between a case's states and tops moved by a mean 0.01 eV (1% of their mean size) and at most 0.10 eV, in 174 cases, with two more k-points each way in rev-vdW-DF2. Lone atoms' formation energies then moved by a mean 0.01 eV (1% of their mean size) and at most 0.14 eV, in 171 cases. The Bader charges' grid wasn't tested.", "Our DFT code, a second code with its own datasets, differed on the energies between states and tops by a mean 0.02 eV (1% of their mean size) and at most 0.14 eV, in 122 cases, and in r²SCAN+rVV10 by a mean 0.02 eV (1% of their mean size) and at most 0.15 eV, in 122 cases. It didn't repeat the formation energies.", "On lattice sites, a larger slab moved those differences in rev-vdW-DF2 by a mean 0.11 eV (13% of their mean size) and at most 0.53 eV, in 18 cases, and the formation energies by a mean 0.09 eV (5% of their mean size) and at most 0.59 eV, in 20 cases.", "Between the atoms, a larger slab moved those differences in rev-vdW-DF2 by a mean 0.08 eV (4% of their mean size) and at most 0.37 eV, in 9 cases, and the formation energies by a mean 0.05 eV (4% of their mean size) and at most 0.20 eV, in 9 cases.", "With three times the starts, on the same potential, 1 of 119 states and 1 of 15 tops were new or over 0.05 eV lower."], "sites": [{"site_under_the_outermost_atoms_Å": 0.0, "the_guest_lies": "beside or over the vacancy, rather than in it", "formation_energy_eV": {"rev-vdW-DF2": 0.76, "RPBE": 1.42, "BEEF-vdW": 1.05, "r²SCAN+rVV10": 1.19, "range": "0.66 eV, 60% of their mean size", "signs": "agree"}, "energy_over_that_at_4.7_Å_eV": {"rev-vdW-DF2": -0.04, "RPBE": -0.01, "BEEF-vdW": -0.16, "r²SCAN+rVV10": 0.05, "range": "0.21 eV, of values near zero", "signs": "differ"}, "in_rev-vdW-DF2": {"move_off_the_site_Å": 1.67, "height_over_the_clean_face's_outermost_atoms_Å": -1.67, "nearest_neighbours_Å": {"Al": [1.85, 1.85, 1.85]}, "bader_charge_e": -2.17, "largest_move_of_a_film_atom_Å": 0.21, "it_and_its_neighbours_Å": "N 0.00 0.00 -1.67; Al -1.69 0.32 -2.35; Al 1.14 1.30 -2.33; Al 0.57 -1.63 -2.33"}}, {"site_under_the_outermost_atoms_Å": 2.4, "the_guest_lies": "beside or over the vacancy, rather than in it", "formation_energy_eV": {"rev-vdW-DF2": 0.8, "RPBE": 1.44, "BEEF-vdW": 1.19, "r²SCAN+rVV10": 1.11, "range": "0.64 eV, 56% of their mean size", "signs": "agree"}, "energy_over_that_at_4.7_Å_eV": {"rev-vdW-DF2": -0.01, "RPBE": 0.01, "BEEF-vdW": -0.02, "r²SCAN+rVV10": -0.04, "range": "0.05 eV, of values near zero", "signs": "too near zero to tell"}, "in_rev-vdW-DF2": {"move_off_the_site_Å": 2.34, "height_over_the_clean_face's_outermost_atoms_Å": -1.07, "nearest_neighbours_Å": {"Al": [1.98, 1.98, 1.98, 2.08, 2.08]}, "bader_charge_e": -2.61, "largest_move_of_a_film_atom_Å": 0.28, "it_and_its_neighbours_Å": "N 0.00 0.00 -1.07; Al -0.69 -1.29 -2.40; Al -1.44 0.30 0.25; Al -0.19 1.48 -2.38; Al 0.82 -1.59 -0.02; Al 1.41 1.18 -0.09"}}, {"site_under_the_outermost_atoms_Å": 4.7, "the_guest_lies": "beside or over the vacancy, rather than in it", "formation_energy_eV": {"rev-vdW-DF2": 0.8, "RPBE": 1.43, "BEEF-vdW": 1.21, "r²SCAN+rVV10": 1.15, "range": "0.63 eV, 55% of their mean size", "signs": "agree"}, "in_rev-vdW-DF2": {"move_off_the_site_Å": 2.26, "height_over_the_clean_face's_outermost_atoms_Å": -3.51, "nearest_neighbours_Å": {"Al": [1.95, 2.0, 2.0, 2.05, 2.06]}, "bader_charge_e": -2.58, "largest_move_of_a_film_atom_Å": 0.21, "it_and_its_neighbours_Å": "N 0.00 0.00 -3.51; Al 0.99 1.13 -2.27; Al -0.74 1.34 -4.80; Al 1.45 -0.56 -4.77; Al -1.78 0.04 -2.50; Al 0.29 -1.78 -2.50"}}], "doubts": ["Some of these results are doubtful; see the notes after them."], "notes_on_the_results": {"doubts": ["The state at 0.0 Å isn't the lowest that was found. A structure with whole planes of the film slid sideways lies 0.60 eV lower, in rev-vdW-DF2 on the structures' mesh, and such structures weren't sought for themselves.", "The state at 2.4 Å isn't the lowest that was found. A structure with one of the film's atoms moved by over 1.5 Å lies 0.71 eV lower, in rev-vdW-DF2 on the structures' mesh, and such structures weren't sought for themselves."]}, "run_times": ["rev-vdW-DF2 single points on a crystal at several volumes in VASP (1 atoms): 364 s on 16 vCPUs (AMD EPYC).", "RPBE single points on a crystal at several volumes in VASP (1 atoms): 19 s on 16 vCPUs (AMD EPYC).", "BEEF-vdW single points on a crystal at several volumes in VASP (1 atoms): 347 s on 16 vCPUs (AMD EPYC).", "r²SCAN+rVV10 single points on a crystal at several volumes in VASP (1 atoms): 100 s on 16 vCPUs (AMD EPYC).", "a search with the learned potential PET-MAD, 4 runs (42 atoms): 40 to 68 s each on 16 vCPUs (AMD EPYC, Intel Xeon).", "rev-vdW-DF2 relaxation of a slab in VASP, with the learned potential PET-MAD choosing the steps, 9 runs (42 atoms): 183 to 476 s each on 16 vCPUs (AMD EPYC, Intel Xeon).", "rev-vdW-DF2 single point on a slab in VASP, with Bader's charges by critic2, 4 runs (42 atoms): 231 to 492 s each on 16 vCPUs (AMD EPYC).", "RPBE, BEEF-vdW and r²SCAN+rVV10 single points on a slab in VASP, 4 runs (42 atoms): 1,079 to 1,901 s each on 16 vCPUs (AMD EPYC, Intel Xeon).", "rev-vdW-DF2 test for spin in VASP, 4 runs (42 atoms): 352 to 577 s each on 16 vCPUs (AMD EPYC).", "rev-vdW-DF2 relaxation of a molecule, and its single points in four functionals, in VASP, 2 runs (2 to 4 atoms): 132 to 197 s each on 16 vCPUs (AMD EPYC, Intel Xeon)."]}